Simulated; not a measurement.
{"formula": "ScTiSnC", "space_group": "P6_3mc", "property": "relaxed structure and formation energy", "method": {"name": "r²SCAN", "program": "dft", "known_error": "On alloys and other crystals with few anions or none in our tests, it missed measured formation enthalpies by 0.05 eV per atom and volumes by 1.5% on average. Its competing phases and elements may have used any of our builds. Put on one zero, their energies agreed within 0.13 meV per atom in nine of ten, but about one magnetic run in fifty ended in another state."}, "notes": ["A learned potential took the relaxation's first steps, and DFT finished it. No distortion of lower symmetry was looked for, except any that an order of spins or orbitals brings, so the crystal may be unstable against one.", "The values with spin–orbit coupling rest on a further run, with no atom moved. All the others leave it out.", "The hull is built from a list of measured and predicted phases of these elements, in the same method. Most of those were relaxed by a learned potential and then loosely by DFT, which in a few left the potential's cell as it was.", "In our tests the cohesive energies of 22 transition metals missed by 0.4 eV per atom on average, and a compound carries its elements' errors in proportion.", "The states at the Fermi level are averaged over about 0.1 eV.", "Our list of phases has no other structure of this formula, so none was compared.", "r²SCAN puts grey tin, the reference for Sn, about 0.1 eV per atom too far below white tin, the metal (against the real difference in Mehl et al., arXiv:2010.07168). So a metal's formation energy can be about 0.1 eV too high for each Sn atom, as our fit to measured intermetallics also finds, with a wide scatter. That changes its energy above the hull only where elemental Sn is a competing phase."], "structure": {"cell": {"a": 3.25, "c": 14.305}, "sites": [["Sc", "2b", "1/3", "2/3", 0], ["Ti", "2b", "1/3", "2/3", 0.337], ["Sn", "2b", "1/3", "2/3", 0.6752], ["C", "2a", 0, 0, 0.4104]], "relaxed_in": "r²SCAN", "before_relaxation": {"source": "a calculated one from the Open Quantum Materials Database", "space_group": "P6_3mc", "cell": {"a": 3.257, "c": 14.353}, "sites": [["Sc", "2b", "1/3", "2/3", 0], ["Ti", "2b", "1/3", "2/3", 0.3375], ["Sn", "2b", "1/3", "2/3", 0.6757], ["C", "2a", 0, 0, 0.411]]}}, "values": {"formation_energy_eV_per_atom": -0.794, "energy_above_hull_meV_per_atom": 44, "cohesive_energy_eV_per_atom": 5.69, "band_gap_eV": 0.0, "states_at_fermi_level_per_eV_per_atom": 0.29, "unenhanced_sommerfeld_coefficient_mJ_per_K2_per_mol_of_atoms": 0.68, "density_g_per_cm3": 5.67, "volume_Å3_per_atom": 16.36, "magnetic_order": "none", "formation_energy_with_spin_orbit_eV_per_atom": -0.794, "band_gap_with_spin_orbit_eV": 0.0, "states_at_fermi_level_with_spin_orbit_per_eV_per_atom": 0.29, "dimensions_of_bonding": 3, "is_polar": true, "nearest_neighbours_Å": {"Ti–C": 2.15, "Sc–C": 2.27, "Ti–Sn": 2.98}, "neighbours": {"Sc": "3 C at 2.27 Å, 3 Ti at 2.99 Å, 3 Sn at 3.13 Å and 6 Sc at 3.25 Å", "Ti": "3 C at 2.15 Å, 3 Sn at 2.98 Å, 3 Sc at 2.99 Å and 6 Ti at 3.25 Å", "Sn": "3 Ti at 2.98 Å, 3 Sc at 3.13 Å and 6 Sn at 3.25 Å [anticuboctahedron]", "C": "3 Ti at 2.15 Å and 3 Sc at 2.27 Å [CTi₃Sc₃ octahedron, angles 85 to 98°]"}, "lowest_mixture_of_other_formulas": [{"formula": "TiC", "space_group": "Fm-3m", "share_of_atoms": 0.5, "formation_energy_eV_per_atom": -0.98, "structure_is_from": "the Materials Project"}, {"formula": "ScSn", "space_group": "I4_1/amd", "share_of_atoms": 0.5, "formation_energy_eV_per_atom": -0.695, "structure_is_by_analogy": true}], "energy_above_that_mixture_meV_per_atom": 44}, "notes_on_the_results": {"notes": ["Through its 3 C, Sc shares edges with 3 Ti, and corners with 6 Sc (Sc–C–Sc 91°) and 3 Ti. Through its 3 C, Ti shares edges with 3 Sc, and corners with 3 Sc and 6 Ti (Ti–C–Ti 98°). That count leaves out Sn.", "The formation energy is relative to hcp Sc (ferromagnetic in r²SCAN, unlike the real metal; the moments lower that metal by about 40 meV per Sc atom), ω-Ti (lower in r²SCAN than its usual form), grey Sn and graphite.", "No lower state came from starting with parallel or opposed spins."]}, "run_times": {"relaxation_and_ground_state": ["The learned potential PET-MAD, first guess at the structure, which DFT may not use (8 atoms): 12 s on 4 vCPUs (AMD EPYC).", "r²SCAN single point, 8 runs (8 atoms): from 8 s (432 k-points, light settings) to 20 s (900 k-points) on 4 vCPUs (AMD EPYC), summing to 1.8 min.", "r²SCAN single point, 3 runs (spin-polarised, light settings): from 17 s (16 atoms, 216 k-points) to 48 s (32 atoms, 108 k-points) on 16 vCPUs (AMD EPYC), summing to 83 s.", "r²SCAN relaxation (8 atoms, 432 k-points, 5 steps): 20 s on 4 vCPUs (AMD EPYC).", "r²SCAN single point with band energies (8 atoms, 432 k-points, bands at 150 k-points): 24 s on 4 vCPUs (AMD EPYC).", "r²SCAN single point with density of states (8 atoms, 162 k-points, 1,296-point k-mesh for the density of states): 13 s on 4 vCPUs (AMD EPYC).", "r²SCAN+SOC single point with density of states (8 atoms, 162 k-points, 1,296-point k-mesh for the density of states): 17 s on 16 vCPUs (AMD EPYC).", "Together these used 39 vCPU-minutes."]}}